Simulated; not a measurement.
{"formula": "Mn2PaF11", "space_group": "C2/c", "property": "magnetic ordering temperature, exchange couplings and magnons", "method": {"name": "r²SCAN+U (U = 1.7 eV on Mn) fit to collinear orders' energies, with a classical Monte Carlo", "program": "The DFT code and UppASD 6.0.2", "known_error": "On oxides and fluorides with a U it was mostly too low, and came within a quarter of the measured ordering temperature for 7 of 9 in our first test but only 1 of 11 in a second, where it gave 0.1 to 2 times the measured one, and it was far too high for a ferromagnetic iodide."}, "notes": ["The couplings are from the energies of collinear orders, with the relaxed crystal held. 20 runs were made, in cells of up to 56 atoms. The k-meshes have 12 to 27 points.", "The Curie–Weiss temperature is much rougher than an ordering temperature, and can have the wrong sign where couplings compete.", "A coupling's neighbours are the number of such pairs that an atom of its first site has, on average.", "With the same couplings, quantum spins S would have mean-field and Curie–Weiss temperatures (S + 1)/S times as large as these classical ones.", "With a U the couplings and magnons may still be too strong. Classical spins order too low, which can hide that in the temperature.", "The values leave out spin–orbit coupling.", "The remaining notes are on the crystal's structure and ground state.", "Few compounds of Pa have been made, so a missing competing phase is likelier than usual.", "In our tests on five chlorides and bromides, the gap in r²SCAN with a U was up to 1.5 eV too narrow. We have tested no fluoride, whose gap may be several eV too narrow.", "r²SCAN+U can choose the wrong magnetic order, or give one to a crystal that really has none."], "caution": "Some of these results are doubtful; see the notes after them.", "values": {"neel_temperature_K": 1.1, "mean_field_temperature_K": 32, "curie_weiss_temperature_K": -32, "model_keeps_the_order": true, "magnon_bandwidth_meV": 1.6, "fastest_magnon_speed_km_per_s": 0.53, "mean_spins_with_what_they_induce_μB": {"Mn": 4.0}, "chief_couplings": [{"pair": "Mn–Mn", "distance_Å": 3.81, "neighbours": 1, "spins": "opposed", "J_meV": -7.87}, {"pair": "Mn–Mn", "distance_Å": 4.53, "neighbours": 2, "spins": "opposed", "J_meV": -0.17}]}, "structure": {"cell": {"a": 13.517, "b": 8.5, "c": 8.535, "beta": 127.93}, "sites": [["Mn", "8f", 0.2487, 0.0922, 0.1569], ["Pa", "4e", 0, 0.253, 0.25], ["F", "4c", 0.25, 0.25, 0], ["F", "8f", 0.1106, 0.308, 0.5653], ["F", "8f", 0.1127, 0.0459, 0.4139], ["F", "8f", 0.117, 0.1997, 0.1516], ["F", "8f", 0.1159, 0.4669, 0.3101], ["F", "8f", 0.2442, 0.0515, 0.7946]], "relaxed_in": "r²SCAN+U (U = 1.7 eV on Mn)", "starting_structure": "a calculated one from the Alexandria database"}, "ground_state": {"method": "r²SCAN+U", "program": "dft", "energy_above_hull_meV_per_atom": 76, "magnetic_order": "antiferromagnetic"}, "notes_on_the_results": {"notes": ["They are fitted to E = −Σ J e·e over pairs of unit vectors, so a positive J favours parallel spins. There are 7 couplings, out to 6.0 Å, which take in those of longer bonds. Of the couplings, 5 are too small to tell from none, and taken as none. The fit misses the energies by 0.22 meV per spin, where those energies span 8.6 meV per spin. So large a misfit could hide weak couplings that matter, so the results are rough.", "All of one atom's couplings add up to: Mn +8.21 meV. In such a sum each counts as positive where it favours this order. In the model, parallel spins lie 8.2 meV per spin above this order, with the structure held.", "In the model this order is stable against every small turn, so no spiral, canting or other order lies lower.", "In one direction its order has next to no stiffness, since its layers or chains are hardly coupled or since couplings cancel, and a lone layer or chain of such spins never quite orders. So the Monte Carlo's figure is only an estimate: the temperature at which the order spreads across the finite sample that was simulated, or across one of its layers. Whether and where the real crystal orders would depend on its anisotropy and on quantum fluctuations, which are left out.", "The magnons are from linear spin-wave theory without anisotropy. The long waves' speed in the slowest direction couldn't be settled."]}, "run_times": {"this_property": ["r²SCAN+U single point, 20 runs (spin-polarised): from 17 s (28 atoms, 3×3×3 k-mesh) to 1.8 min (56 atoms, 18 k-points) on 16 vCPUs, summing to 12 min.", "UppASD, classical Heisenberg Monte Carlo temperature scan with the model's ground state and spin waves, 2 runs (4 spins and 6 couplings per cell, supercells of some thousands of spins): 53 s to 4.9 min each on 16 vCPUs (Intel Xeon).", "Together these used 4.8 vCPU-hours."]}}